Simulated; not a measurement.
{"formula": "BaPr2MnS5", "space_group": "I4/mcm", "property": "Raman spectrum", "method": {"name": "harmonic modes at Γ, from force constants by displacements in r²SCAN, and Raman tensors by perturbation theory in PBEsol, with Placzek's formula for a powder's areas at 532 nm and 300 K, off resonance", "program": "Our DFT code, with our own scripts for the modes, their symmetries and their areas", "known_error": "In our tests on 11 magnets with a gap, ten of them with a U, half of 62 measured Raman lines were met within 1.2%, and nine in ten within 3.8%."}, "notes": ["Strongest means of largest area. Widths aren't calculated, and a narrow line may stand taller.", "At third order our DFT code takes a magnet only in a GGA without a U, whose gap is usually far too narrow, and the response may then be several times too large. So the lines' areas, the permittivity and any longitudinal frequency are unsettled, and nothing that rests on them counts as a value.", "Only a few kinds of bond are examined in naming a mode's motion, so it may also stretch others.", "Scattering by magnons is left out.", "Our tests of these vibrations against measurement had no crystal with a partly filled 4f shell in the core.", "The remaining notes are on the crystal's structure and ground state.", "Pr is calculated as trivalent, with its 4f electrons held in the core, so their moment and levels are left out. Its PAW file is pslibrary's, regenerated with an added f projector that was set by agreement with VASP.", "r²SCAN can choose the wrong magnetic order, or give one to a crystal that really has none."], "caution": "Some of these results are doubtful; see the notes after them.", "values": {"lines_allowed_by_symmetry": 15, "strongest_line_cm-1": null, "strongest_line_percent_of_area": null, "strongest_line_efficiency_1e-9_per_cm_per_sr": null, "total_efficiency_1e-9_per_cm_per_sr": null, "lines": [{"frequency_cm-1": 67, "symmetry": "Eg", "area_percent_of_strongest": null, "kinetic_energy_and_motion": "Ba 75%, Pr 24%"}, {"frequency_cm-1": 73, "symmetry": "Eg", "area_percent_of_strongest": null, "kinetic_energy_and_motion": "Pr 49%, Mn 24%, Ba 19%"}, {"frequency_cm-1": 77, "symmetry": "B1g", "area_percent_of_strongest": null, "kinetic_energy_and_motion": "Pr 98%"}, {"frequency_cm-1": 117, "symmetry": "Eg", "area_percent_of_strongest": null, "kinetic_energy_and_motion": "S 79%; turns MnS₄ groups"}, {"frequency_cm-1": 128, "symmetry": "A1g", "area_percent_of_strongest": null, "kinetic_energy_and_motion": "Pr 99%"}, {"frequency_cm-1": 129, "symmetry": "B2g", "area_percent_of_strongest": null, "kinetic_energy_and_motion": "Pr 52%, Mn 32%, S 17%"}, {"frequency_cm-1": 150, "symmetry": "B1g", "area_percent_of_strongest": null, "kinetic_energy_and_motion": "S 98%; bends MnS₄ groups"}, {"frequency_cm-1": 152, "symmetry": "Eg", "area_percent_of_strongest": null, "kinetic_energy_and_motion": "S 64%, Mn 22%; shifts MnS₄ groups"}, {"frequency_cm-1": 173, "symmetry": "Eg", "area_percent_of_strongest": null, "kinetic_energy_and_motion": "S 67%, Mn 23%; bends MnS₄ groups"}, {"frequency_cm-1": 193, "symmetry": "B2g", "area_percent_of_strongest": null, "kinetic_energy_and_motion": "S 53%, Pr 32%; shifts MnS₄ groups"}, {"frequency_cm-1": 210, "symmetry": "A1g", "area_percent_of_strongest": null, "kinetic_energy_and_motion": "S 100%; bends MnS₄ groups"}, {"frequency_cm-1": 214, "symmetry": "B2g", "area_percent_of_strongest": null, "kinetic_energy_and_motion": "S 51%, Mn 33%, Pr 15%; bends MnS₄ groups"}, {"frequency_cm-1": 337, "symmetry": "Eg", "area_percent_of_strongest": null, "kinetic_energy_and_motion": "S 81%, Mn 18%; stretches Mn–S antisymmetrically"}, {"frequency_cm-1": 369, "symmetry": "A1g", "area_percent_of_strongest": null, "kinetic_energy_and_motion": "S 99%; stretches Mn–S symmetrically"}, {"frequency_cm-1": 385, "symmetry": "B2g", "area_percent_of_strongest": null, "kinetic_energy_and_motion": "S 79%, Mn 21%; stretches Mn–S antisymmetrically"}], "optical_modes_by_where_symmetry_allows_them": {"Raman": "3A1g + 2B1g + 4B2g + 6Eg", "infrared": "5A2u + 8Eu", "neither Raman nor infrared": "2A1u + 3A2g + 3B1u + B2u"}, "mean_electronic_permittivity_in_PBEsol": null}, "structure": {"cell": {"a": 7.963, "c": 13.801}, "sites": [["Ba", "4a", 0, 0, 0.25], ["Pr", "8h", 0.1618, 0.6618, 0], ["Mn", "4b", 0, 0.5, 0.25], ["S", "4c", 0, 0, 0], ["S", "16l", 0.1508, 0.6508, 0.3659]], "relaxed_in": "r²SCAN", "starting_structure": "a measured one from the Crystallography Open Database"}, "ground_state": {"method": "r²SCAN", "program": "our DFT code", "energy_above_hull_meV_per_atom": 0, "magnetic_order_without_4f_moments": "antiferromagnetic"}, "notes_on_the_results": {"notes": ["By the unsettled areas, the line of largest area, at 369 cm⁻¹ and of symmetry A1g, has an efficiency of 2468 × 10⁻⁹ per cm and steradian, and 61% of the area of all the lines. Together, they have 4064 × 10⁻⁹ per cm and steradian.", "In the vibration at 369 cm⁻¹, with the largest move of an atom taken as 0.1 Å, the first-order changes of length include +0.10 Å for Mn–S (2.33 Å long) and −0.11 to 0.00 Å for Pr–S (2.81 to 3.10 Å long, and changing most at 2.81).", "For the three strongest lines by the unsettled areas, the sites with at least 15% of the kinetic energy are: S2 (99%) in the A1g line at 369 cm⁻¹; Ba (75%) and Pr (24%) in the Eg line at 67 cm⁻¹; S2 (79%) in the Eg line at 117 cm⁻¹. An element's sites are numbered in the structure's order.", "With a least direct gap of only 1.11 eV in PBEsol, the Raman strengths are rough, and in our test a gap of 1.2 eV gave ZnO the wrong strongest line. They grow fast as a gap narrows, so any error in the gap shows in them, and a laser of 2.33 eV that is near the real gap, or above it, gives other strengths, by resonance.", "A separate calculation of its harmonic spectrum, by frozen waves, found no imaginary mode at its own wavevectors.", "The remaining notes are on the crystal's structure and ground state.", "Without a U, the gap in r²SCAN of a compound with moments on an open d shell can be several times too narrow."]}, "run_times": {"this_property": ["Our DFT code, r²SCAN finite-difference Γ-point phonons with their ground state (18 atoms, 32 k-points, spin-polarised): 6.7 min on 16 vCPUs (AMD EPYC).", "Our DFT code, PBEsol single point, 3 runs (18 atoms, spin-polarised): from 32 s (3×3×3 k-mesh) to 63 s (5×5×5 k-mesh) on 4 vCPUs (Intel Xeon), summing to 2.2 min.", "Our DFT code, PBEsol DFPT Raman tensors and χ⁽²⁾ with their ground state (18 atoms, 3×3×3 k-mesh, 6×6×6 k-mesh for the field's response in a reduced basis, spin-polarised): 23 min on 16 vCPUs (Intel Xeon).", "Our DFT code, PBEsol single point with band energies, 3 runs (18 atoms, 5×5×5 k-mesh, spin-polarised): from 14 s (bands at 6 k-points) to 21 s (bands at 50 k-points) on 16 vCPUs (AMD EPYC), summing to 53 s.", "Together these used 8.3 vCPU-hours."]}}